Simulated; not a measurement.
{"formula": "Cu2Zn0.917Mg0.083SiSe4", "space_group": "Pmn2_1", "property": "random alloy", "of": {"alloy": "Cu2Zn1-xMgxSiSe4", "x": 0.083}, "method": {"name": "r²SCAN on a special quasirandom cell of 96 atoms, at 0 K and without the entropy of mixing; the gap is HSE06's without spin–orbit coupling, self-consistent on one k-point, plus what a dense mesh adds in the end members, and with degenerate band edges averaged", "program": "The DFT code, and icet 4.0 for the arrangement", "known_error": "In our tests on 80 compounds of Cu or Ag, HSE06 missed the measured gap by 0.35 eV on average, and was usually too narrow."}, "notes": ["The gap with spin–orbit coupling is HSE06's, less the 0.02 eV that the coupling takes from the end members' gaps in r²SCAN, in proportion.", "In our tests two codes' mixing energies differed by up to 1.3 meV per atom, which here would be 0.14 eV in the interaction parameter.", "The cell holds a single Mg atom, so it shows an isolated impurity and no clusters.", "The distances are means over each shared site's 4 nearest atoms.", "The formation energy is relative to fcc Cu, hcp Zn, hcp Mg, diamond Si and trigonal Se."], "structure": {"cell": {"a": 7.758, "b": 6.771, "c": 6.457}, "sites": [["Cu", "4b", 0.2478, 0.1734, 0], [{"Zn": 0.917, "Mg": 0.083}, "2a", 0, 0.3482, 0.4897], ["Si", "2a", 0, 0.6694, 0.99], ["Se", "2a", 0, 0.3495, 0.8738], ["Se", "2a", 0, 0.6827, 0.3469], ["Se", "4b", 0.2392, 0.8372, 0.8702]], "relaxed_in": "r²SCAN", "starting_structure": "one between the relaxed Cu2ZnSiSe4 and Cu2MgSiSe4, both begun in the structure of Cu2ZnSiSe4, which is a calculated one from the Materials Project"}, "values": {"band_gap_eV": 1.7, "band_gap_with_spin_orbit_eV": 1.68, "gap_type": "direct", "valence_top_at": "Γ", "conduction_bottom_at": "Γ", "bowing_at_this_x_eV": 0.17, "end_members_gaps_in_this_structure_eV": {"Cu2ZnSiSe4": 1.68, "Cu2MgSiSe4": 2.1}, "mixing_energy_meV_per_atom": 0.3, "interaction_parameter_eV_per_shared_site": 0.034, "formation_energy_eV_per_atom": -0.501, "density_g_per_cm3": 5.22, "volume_Å3_per_atom": 21.2, "volume_above_vegards_law_percent": 0.0, "mean_nearest_neighbour_distances_Å": {"Zn–Se": 2.48, "Mg–Se": 2.57}}, "ground_state": {"method": "r²SCAN", "program": "dft", "energy_above_hull_meV_per_atom": 5}, "notes_on_the_results": {"notes": ["Among measured and predicted phases the hull is of Cu2ZnSiSe4 (I-4), Cu3SiSe4 (I-42m), Mg2SiSe4 (Pnma), ZnSe (F-43m) and Cu4Si (P2_13), and lies 5 meV per atom below the end members in this structure, from which the mixing energy is taken.", "The structure is the supercell's average, in Cu2ZnSiSe4's symmetry, and the atoms lie up to 0.11 Å from its sites. A learned potential took the relaxation's first steps, and DFT finished it."]}, "run_times": {"this_property": ["r²SCAN single point, 3 runs (16 atoms): from 18 s (128 k-points) to 59 s (120 k-points) on 4 vCPUs, summing to 1.7 min.", "r²SCAN relaxation (16 atoms, 54 k-points, 5 steps): 54 s on 4 vCPUs (Intel Xeon 6975P-C).", "r²SCAN single point with band energies (16 atoms, 72 k-points, bands at 92 k-points): 1.9 min on 4 vCPUs (Intel Xeon 6975P-C).", "r²SCAN single point with band energies (16 atoms, 72 k-points, bands at 4 k-points): 8 s on 16 vCPUs (AMD EPYC).", "The learned potential PET-MAD, first guess at the structure, which DFT may not use (16 atoms): 51 s on 4 vCPUs (AMD EPYC).", "r²SCAN single point, 4 runs (16 atoms): from 33 s (48 k-points) to 39 s (120 k-points) on 4 vCPUs (AMD EPYC), summing to 2.4 min.", "r²SCAN relaxation (16 atoms, 36 k-points, 5 steps): 27 s on 4 vCPUs (AMD EPYC).", "r²SCAN relaxation (96 atoms, 2×2×2 k-mesh, 4 steps): 2.4 min on 16 vCPUs (AMD EPYC).", "r²SCAN single point with band energies, 2 runs: 24 s (16 atoms, 36 k-points, bands at 66 k-points) and 34 s (96 atoms, 1 k-point, bands at 2 k-points) on 16 vCPUs.", "r²SCAN single point with band energies, 3 runs (16 atoms): from 14 s (6 k-points, bands at 3 k-points) to 16 s (36 k-points, bands at 4 k-points) on 4 vCPUs (AMD EPYC), summing to 44 s.", "The learned potential PET-MAD, relaxations of the shaken end members, with the choice of their supercell (96 atoms): 58 s on 4 vCPUs (AMD EPYC).", "HSE06 single point with band energies, 4 runs (16 atoms, bands at 3 k-points): from 31 s (6 k-points) to 47 s (54 k-points) on 16 vCPUs (AMD EPYC), summing to 2.6 min.", "icet and the learned potential PET-MAD, search for a special quasirandom structure, and its relaxation to start DFT from (96 atoms): 51 s on 4 vCPUs (AMD EPYC).", "r²SCAN+SOC single point with band energies, 2 runs (16 atoms, 6 k-points, bands at 3 k-points): 38 to 39 s each on 4 vCPUs (AMD EPYC).", "HSE06 single point with unfolded bands (96 atoms, 1 k-point, bands at 2 k-points): 33 min on 32 vCPUs (AMD EPYC).", "Together these used 20 vCPU-hours.", "Its runs, timed or not, include those on its pure end members."]}}